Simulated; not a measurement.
{"material": "Hf0.5Zr0.5O2 with La on 6.25% of the cation sites, Gd on 6.25% of the cation sites and compensating vacancies on 3.12% of the O sites, stress-free", "series": ["Hf0.5Zr0.5O2 with 2 La on cation sites, 2 X on cation sites and 2 anion vacancies, in a cell of 32 formula units, stress-free: the element X changes", "Hf0.5Zr0.5O2 with n La on cation sites, n Gd on cation sites and n anion vacancies, in a cell of 32 formula units, stress-free: the number n changes", "Fluorite oxides with 2 La on cation sites, 2 Gd on cation sites and 2 anion vacancies, in a cell of 32 formula units, stress-free: the host changes", "Hf0.5Zr0.5O2 with 2 X on cation sites, 2 Gd on cation sites and 2 anion vacancies, in a cell of 32 formula units, stress-free: the element X changes"], "method": "Plane-wave PAW DFT in our DFT code, with static nuclei, in a neutral periodic cell of 32 formula units, Hf14Zr14La2Gd2O62. Structures were searched with the learned potential PET-MAD, which also proposed the steps, and relaxed on r²SCAN+rVV10's forces at the k-point (¼, ¼, ¼). Values in r²SCAN, PBEsol and LDA are each relaxed again in that functional, on its own lattice, and HSE06's are single points on the r²SCAN+rVV10 structures. Energies, gaps and charges are taken on four k-points that include Γ, after a search for lower electronic states, which also tries spin in the main method, and in the others if the gap is narrow. A gap is between the last filled and the first empty level there, a defect's included. The smooth cutoff is centred at 570 eV, or 510 eV in HSE06. The cell's edges are free and its angles held, but for the monoclinic phase's own. The polar phase's long axis is a, its polar and spacer layers alternate along b, and its polar axis is c. Space groups are those of the pure oxides. Each phase was tested for a plateau by relaxing its atoms further, towards 0.001 eV/Å, and then its cell if they moved, and any fall of over 0.5 meV per formula unit was kept. The cations are in one fixed quasi-random arrangement. The 4f shell of Gd is held in the core. Coordinations are Hoppe's effective ones, with their weighted bond lengths. PET-MAD tried each compensating vacancy or guest anion on each site in turn, separately in each stress-free phase. With several such vacancies that reaches only a few of their arrangements, so a phase's lowest one may lie several to tens of meV per formula unit under the one that is given. The search for the tetragonal phase leans against forms in which Hf and Zr lose their eighth bond, and of two searches for a sevenfold phase, one that keeps it whole is preferred to one that half collapses. Two cells' levels are lined up by the mean electrostatic potential at their O atoms. There is no vibrational, surface or interface energy.", "known_errors": ["The checks against measurements give mean differences, for r²SCAN+rVV10 unless another method is named. Our marks were set beforehand. A value's is in brackets, and changes between compositions or stresses have to be within 50% of their size, with 80% going the right way.", "The polar phase's lattice constants, against measured ones of HfO2 with Ce, Y or Zr and of ZrO2: 0.6% off on 16 values (mark 1%). This met our marks.", "The HSE06 gap, against a film of Hf0.5Zr0.5O2: 6% too high on 1 value (mark 10%). This met our marks.", "The tetragonal phase's energy over the monoclinic's at 0 K, against the heats of that change in hot HfO2 and ZrO2: 28% too high on 2 values (mark 30%); the change is 98% off. This missed our marks.", "Whether the dopants with which one lab found a high remanent polarisation (Y, La, Sr, Ba, Nd, Sm and Er) favour polar over monoclinic HfO2, at 6.25%, more than those with a low one (Al, Ga, In, Mg, Co and Ni): 42 of 42 pairs go the right way. This met our marks. The order within either group wasn't tested.", "Which way HfO2's phases move with more Y, Sr, Ba, Mg or Ce, against experiment: 5 of 6 go the right way. This met our marks. The wrong one is Mg's.", "Other dopants weren't checked, nor the effects of vacancies or strain.", "VASP's r²SCAN+rVV10 differs by 6% on 23 energies (of 36 meV per formula unit on average).", "In undoped crystals, on 33 energies (of 47 meV per formula unit on average), the differences from the RPA are 6% for r²SCAN+rVV10, 33% for r²SCAN, 13% for PBEsol, 35% for LDA and 50% for HSE06.", "A doped cell's stress-free phases are searched twice, the second time harder. So a lower form may remain.", "Another quasi-random arrangement of the dopants changed 84 energies between phases by 24% on average, and 28 meV per formula unit at most."], "energy_over_the_polar_phase_meV_per_formula_unit": {"monoclinic (P2₁/c)": {"r²SCAN+rVV10": -5.4, "r²SCAN": -17.5, "PBEsol": -16.5, "LDA": -5.0, "HSE06": -23.6, "methods_agree_on_the_sign": "yes"}, "antipolar orthorhombic (Pbca)": {"r²SCAN+rVV10": -1.1, "r²SCAN": 0.9, "PBEsol": 0.7, "LDA": 0.9, "HSE06": 2.7, "methods_agree_on_the_sign": "too close to tell"}, "tetragonal (P4₂/nmc)": {"r²SCAN+rVV10": -18.4, "r²SCAN": -14.7, "PBEsol": -18.4, "LDA": -34.1, "HSE06": -13.7, "methods_agree_on_the_sign": "yes"}}, "lowest_of_these": {"r²SCAN+rVV10": "tetragonal", "r²SCAN": "monoclinic", "PBEsol": "tetragonal or monoclinic (within 2 meV)", "LDA": "tetragonal", "HSE06": "monoclinic", "note": "In r²SCAN+rVV10 a cell that isn't counted as its phase lies lower still: the Pbcn start's end."}, "r²SCAN+rVV10_over_the_polar_phase_in_two_other_quasi_random_arrangements_searched_once_meV_per_formula_unit": [{"monoclinic": -29.5, "antipolar": -25.1, "tetragonal": -61.9}, {"monoclinic": -4.3, "antipolar": -7.9, "tetragonal": -41.0}], "changes": {"from": "Hf0.5Zr0.5O2, stress-free", "the monoclinic (P2₁/c) phase's energy over the polar phase's, in meV per formula unit": {"r²SCAN+rVV10": 33.5, "r²SCAN": 38.2, "PBEsol": 39.9, "LDA": 39.2, "HSE06": 42.0, "methods_agree_on_the_sign": "yes"}, "the antipolar orthorhombic (Pbca) phase's energy over the polar phase's, in meV per formula unit": {"r²SCAN+rVV10": 15.7, "r²SCAN": 13.9, "PBEsol": 14.7, "LDA": 16.8, "HSE06": 13.2, "methods_agree_on_the_sign": "yes"}, "the tetragonal (P4₂/nmc) phase's energy over the polar phase's, in meV per formula unit": {"r²SCAN+rVV10": -72.3, "r²SCAN": -71.1, "PBEsol": -68.9, "LDA": -73.3, "HSE06": -67.9, "methods_agree_on_the_sign": "yes"}, "the polar phase's gap, in eV": {"r²SCAN+rVV10": -0.39, "r²SCAN": -0.35, "PBEsol": -0.28, "LDA": -0.32, "HSE06": -0.4, "methods_agree_on_the_sign": "yes"}, "the polar phase's last filled and first empty levels, in eV": {"HSE06": [-0.02, -0.41]}}, "phases": {"polar orthorhombic (Pca2₁)": {"search": "PET-MAD relaxed 219 starts, of which 188 kept this phase, and r²SCAN+rVV10 refined 18.", "r²SCAN+rVV10": {"a_b_c_A": [5.28, 5.1, 5.154], "volume_per_cation_site_A3": 34.7, "by_element": {"La": {"coordination": 7.0, "bond_A": 2.414, "bader_charge_e": 2.15}, "Hf": {"coordination": 6.5, "bond_A": 2.124, "bader_charge_e": 2.72}, "Zr": {"coordination": 6.5, "bond_A": 2.145, "bader_charge_e": 2.68}, "Gd": {"coordination": 6.7, "bond_A": 2.318, "bader_charge_e": 2.2}, "O": {"coordination": 3.3, "bond_A": 2.148, "bader_charge_e": -1.36}}, "mean_anion_shifts_from_fluorite_A": {"tetragonal_along_a": 0.308, "polar_along_c": 0.237, "antipolar_along_c": 0.232}, "rms_shift_from_the_pure_phase_A": 0.22}, "r²SCAN": {"a_b_c_A": [5.298, 5.112, 5.168]}, "PBEsol": {"a_b_c_A": [5.268, 5.093, 5.145]}, "LDA": {"a_b_c_A": [5.219, 5.056, 5.105]}, "gap_eV": {"r²SCAN+rVV10": 4.19, "r²SCAN": 4.23, "PBEsol": 3.75, "LDA": 3.73, "HSE06": 5.32}, "lowest_sites_found": [{"what": "anion vacancy", "bonded_sites": ["Gd", "Hf", "Zr"], "nearest_dopant_A": 2.0, "nearest_vacancy_A": 5.8}, {"what": "anion vacancy", "bonded_sites": ["Hf", "Hf", "Zr"], "nearest_dopant_A": 3.5, "nearest_vacancy_A": 5.8}]}, "monoclinic (P2₁/c)": {"search": "PET-MAD relaxed 171 starts, of which 171 kept this phase, and r²SCAN+rVV10 refined 18.", "r²SCAN+rVV10": {"a_b_c_A": [5.307, 5.153, 5.251], "angles_deg": [90.0, 90.0, 98.1], "volume_per_cation_site_A3": 35.54, "by_element": {"La": {"coordination": 6.4, "bond_A": 2.402, "bader_charge_e": 2.14}, "Hf": {"coordination": 6.5, "bond_A": 2.124, "bader_charge_e": 2.71}, "Zr": {"coordination": 6.4, "bond_A": 2.136, "bader_charge_e": 2.67}, "Gd": {"coordination": 6.4, "bond_A": 2.3, "bader_charge_e": 2.2}, "O": {"coordination": 3.3, "bond_A": 2.143, "bader_charge_e": -1.36}}}, "r²SCAN": {"a_b_c_A": [5.341, 5.178, 5.252], "angles_deg": [90.0, 90.0, 98.4]}, "PBEsol": {"a_b_c_A": [5.313, 5.159, 5.236], "angles_deg": [90.0, 90.0, 98.6]}, "LDA": {"a_b_c_A": [5.255, 5.112, 5.202], "angles_deg": [90.0, 90.0, 98.4]}, "gap_eV": {"r²SCAN+rVV10": 3.9, "r²SCAN": 3.97, "PBEsol": 3.45, "LDA": 3.4, "HSE06": 4.95}, "last_filled_and_first_empty_levels'_shifts_from_the_polar_phase_eV": {"HSE06": [0.08, -0.29]}, "lowest_sites_found": [{"what": "anion vacancy", "bonded_sites": ["Gd", "Hf", "Zr"], "nearest_dopant_A": 2.1, "nearest_vacancy_A": 7.5}, {"what": "anion vacancy", "bonded_sites": ["Hf", "La", "Zr"], "nearest_dopant_A": 2.1, "nearest_vacancy_A": 7.5}]}, "antipolar orthorhombic (Pbca)": {"search": "PET-MAD relaxed 171 starts, of which 171 kept this phase, and r²SCAN+rVV10 refined 18.", "r²SCAN+rVV10": {"a_b_c_A": [5.283, 5.083, 5.15], "volume_per_cation_site_A3": 34.57, "by_element": {"La": {"coordination": 6.8, "bond_A": 2.407, "bader_charge_e": 2.15}, "Hf": {"coordination": 6.6, "bond_A": 2.127, "bader_charge_e": 2.72}, "Zr": {"coordination": 6.6, "bond_A": 2.146, "bader_charge_e": 2.68}, "Gd": {"coordination": 6.9, "bond_A": 2.32, "bader_charge_e": 2.2}, "O": {"coordination": 3.3, "bond_A": 2.148, "bader_charge_e": -1.36}}}, "r²SCAN": {"a_b_c_A": [5.294, 5.097, 5.165]}, "PBEsol": {"a_b_c_A": [5.272, 5.077, 5.142]}, "LDA": {"a_b_c_A": [5.228, 5.039, 5.1]}, "gap_eV": {"r²SCAN+rVV10": 4.14, "r²SCAN": 4.18, "PBEsol": 3.69, "LDA": 3.67, "HSE06": 5.26}, "last_filled_and_first_empty_levels'_shifts_from_the_polar_phase_eV": {"HSE06": [-0.03, -0.09]}, "lowest_sites_found": [{"what": "anion vacancy", "bonded_sites": ["Gd", "Hf", "Zr"], "nearest_dopant_A": 2.0, "nearest_vacancy_A": 5.3}, {"what": "anion vacancy", "bonded_sites": ["Hf", "Hf", "Zr"], "nearest_dopant_A": 3.6, "nearest_vacancy_A": 5.3}]}, "tetragonal (P4₂/nmc)": {"search": "PET-MAD relaxed 187 starts, of which 178 kept this phase, and r²SCAN+rVV10 refined 18.", "r²SCAN+rVV10": {"a_b_c_A": [5.18, 5.131, 5.132], "volume_per_cation_site_A3": 34.1, "by_element": {"La": {"coordination": 7.8, "bond_A": 2.438, "bader_charge_e": 2.15}, "Hf": {"coordination": 6.6, "bond_A": 2.137, "bader_charge_e": 2.73}, "Zr": {"coordination": 6.9, "bond_A": 2.161, "bader_charge_e": 2.69}, "Gd": {"coordination": 7.4, "bond_A": 2.354, "bader_charge_e": 2.22}, "O": {"coordination": 3.4, "bond_A": 2.166, "bader_charge_e": -1.36}}, "rms_shift_from_the_pure_phase_A": 0.27, "share_of_Hf_and_Zr_with_eight_bonds_of_those_that_vacancies_allow": 0.76}, "r²SCAN": {"a_b_c_A": [5.219, 5.141, 5.145]}, "PBEsol": {"a_b_c_A": [5.165, 5.122, 5.123]}, "LDA": {"a_b_c_A": [5.114, 5.081, 5.082]}, "gap_eV": {"r²SCAN+rVV10": 4.45, "r²SCAN": 4.44, "PBEsol": 3.95, "LDA": 3.96, "HSE06": 5.6}, "last_filled_and_first_empty_levels'_shifts_from_the_polar_phase_eV": {"HSE06": [-0.02, 0.25]}, "lowest_sites_found": [{"what": "anion vacancy", "bonded_sites": ["Hf", "Hf", "Zr", "Zr"], "nearest_dopant_A": 4.0, "nearest_vacancy_A": 5.8}, {"what": "anion vacancy", "bonded_sites": ["Hf", "La", "Zr", "Zr"], "nearest_dopant_A": 2.1, "nearest_vacancy_A": 5.8}]}, "non-polar orthorhombic (Pbcn)": {"search": "PET-MAD relaxed 411 starts, of which 28 kept this phase, and r²SCAN+rVV10 refined 8.", "not_found": "In r²SCAN+rVV10 it relaxed to a structure nearer to the tetragonal phase. It ended 0.38 Å rms from the pure tetragonal phase, with 6 atoms over 0.7 Å from its sites, and 20% of the way to the antipolar phase. That end lies at -25.5 meV per formula unit from the polar phase."}}, "r²SCAN+rVV10_structure_of_the_polar_phase": {"cell_A": [[10.56, 0.0, 0.0], [0.0, 10.199, 0.0], [0.0, 0.0, 10.308]], "fractional_positions": {"La": "0.0117 0.9980 0.0013; 0.4926 0.5042 0.5032", "Hf": "0.0164 0.0104 0.4924; 0.9817 0.2428 0.7504; 0.0091 0.5062 0.5058; 0.9819 0.7411 0.2504; 0.2628 0.2431 0.4965; 0.2377 0.7519 0.5172; 0.5039 0.2318 0.2521; 0.4896 0.2452 0.7596; 0.5185 0.5057 0.9944; 0.4909 0.7394 0.2326; 0.7403 0.0103 0.7507; 0.7677 0.2449 0.0024; 0.7716 0.2440 0.4978; 0.7676 0.7331 0.9932", "Zr": "0.9854 0.2476 0.2482; 0.0176 0.5076 0.0010; 0.9798 0.7371 0.7447; 0.2380 0.0106 0.2516; 0.2395 0.0099 0.7349; 0.2610 0.2305 0.9817; 0.2318 0.5087 0.7512; 0.2673 0.7378 0.9998; 0.5214 0.0070 0.0014; 0.5210 0.0222 0.5182; 0.7408 0.0044 0.2520; 0.7313 0.5089 0.2490; 0.7355 0.5082 0.7486; 0.7601 0.7403 0.4960", "Gd": "0.2368 0.5185 0.2673; 0.4889 0.7489 0.7541", "O": "0.1474 0.1528 0.1267; 0.1188 0.1522 0.3734; 0.1347 0.1417 0.6164; 0.1280 0.1485 0.8583; 0.0750 0.4064 0.1768; 0.1758 0.4157 0.4559; 0.0644 0.4080 0.6875; 0.1869 0.4062 0.9358; 0.1277 0.6575 0.1246; 0.1023 0.6484 0.3851; 0.1206 0.6381 0.6291; 0.1149 0.6371 0.8753; 0.0743 0.9082 0.2003; 0.1832 0.9172 0.4235; 0.0828 0.8929 0.6542; 0.1972 0.8891 0.8922; 0.3901 0.1355 0.1241; 0.3775 0.0928 0.3803; 0.3884 0.1331 0.6248; 0.3708 0.0969 0.8703; 0.3826 0.3471 0.3571; 0.3280 0.3567 0.6610; 0.4277 0.3389 0.9290; 0.3910 0.6031 0.1272; 0.3636 0.6828 0.3814; 0.3531 0.6254 0.6343; 0.3657 0.5994 0.8838; 0.3251 0.8524 0.1745; 0.3470 0.8829 0.6210; 0.4384 0.8384 0.9506; 0.6433 0.1384 0.1273; 0.6220 0.1434 0.3803; 0.6386 0.1543 0.6255; 0.6167 0.1448 0.8782; 0.5603 0.4011 0.1681; 0.6764 0.3940 0.4127; 0.5712 0.4090 0.6988; 0.6832 0.4051 0.9314; 0.6334 0.6405 0.1202; 0.6158 0.6513 0.3630; 0.6392 0.6436 0.6232; 0.6263 0.6368 0.8790; 0.5709 0.9123 0.1814; 0.6580 0.9014 0.4280; 0.5759 0.9313 0.6837; 0.6851 0.9070 0.9256; 0.8801 0.1182 0.1359; 0.8671 0.1062 0.3797; 0.8900 0.1043 0.6255; 0.8582 0.1196 0.8698; 0.8203 0.3505 0.1736; 0.9312 0.3432 0.4249; 0.8215 0.3434 0.6698; 0.9372 0.3373 0.9301; 0.8828 0.6094 0.1234; 0.8611 0.6052 0.3740; 0.8793 0.6069 0.6230; 0.8688 0.5938 0.8736; 0.8239 0.8472 0.1641; 0.9205 0.8490 0.4193; 0.8200 0.8464 0.6703; 0.9217 0.8239 0.9097"}}, "notes_on_the_results": {"doubts": ["Of the Hf and Zr that could have eight bonds in the tetragonal cell, fewer keep them in r²SCAN (43%) than in r²SCAN+rVV10 (76%). So that cell has distorted there, and part of the difference between the functionals is one of structure."]}, "run_times": ["one phase's search with PET-MAD, and its r²SCAN+rVV10 relaxations in our DFT code, 20 runs (94 atoms): 1,040 to 7,890 s each on 8 vCPUs (AMD EPYC 9755, Intel Xeon).", "tighter r²SCAN+rVV10 relaxations of the phases in our DFT code, 12 runs (94 atoms): 63 to 106 s each on 8 vCPUs (AMD EPYC 9755).", "r²SCAN+rVV10 single points in our DFT code, with a search for lower electronic states and Bader charges (94 atoms): 1,564 s on 8 vCPUs (AMD EPYC 9755).", "the phases, bands and saddle relaxed again in r²SCAN, in our DFT code, with steps from PET-MAD (94 atoms): 1,120 s on 8 vCPUs (AMD EPYC 9755).", "tighter r²SCAN relaxations of the phases in our DFT code (94 atoms): 309 s on 8 vCPUs (AMD EPYC 9755).", "r²SCAN single points in our DFT code, with a search for lower electronic states (94 atoms): 558 s on 8 vCPUs (AMD EPYC 9755).", "the phases, bands and saddle relaxed again in PBEsol, in our DFT code, with steps from PET-MAD (94 atoms): 994 s on 8 vCPUs (AMD EPYC 9755).", "tighter PBEsol relaxations of the phases in our DFT code (94 atoms): 280 s on 8 vCPUs (AMD EPYC 9755).", "PBEsol single points in our DFT code, with a search for lower electronic states (94 atoms): 368 s on 8 vCPUs (AMD EPYC 9755).", "the phases, bands and saddle relaxed again in LDA, in our DFT code, with steps from PET-MAD (94 atoms): 488 s on 8 vCPUs (AMD EPYC 9755).", "tighter LDA relaxations of the phases in our DFT code (94 atoms): 169 s on 8 vCPUs (AMD EPYC 9755).", "LDA single points in our DFT code, with a search for lower electronic states (94 atoms): 351 s on 8 vCPUs (Intel Xeon 6975P-C).", "HSE06 single points in our DFT code, with a search for lower electronic states (94 atoms): 65 s on one H100.", "r²SCAN+rVV10 single points in our DFT code, with a search for lower electronic states, 2 runs (94 atoms): 224 to 239 s each on 8 vCPUs (AMD EPYC 9755)."]}